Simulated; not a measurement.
{"material": "LaSe on GaN(0001)", "family": "contacts to nitride semiconductors", "design": {"semiconductor": "GaN", "face": "(0001)", "contact": "LaSe"}, "name": "LaSe on GaN(0001)", "semiconductor": "GaN", "semiconductor_face": "(0001)", "contact": "LaSe", "contact_structure": "relaxed from COD 1539378", "contact_space_group": "Fm-3m", "spin": "none, so any magnetic order is left out", "terminating_element": null, "segregated_element": null, "method": "Periodic cells of alternating semiconductor and contact, each with two interfaces and its own orientation of the contact, which takes the strain. The learned potential PET-MAD chose each cell's endings and arrangement. Our DFT code then relaxed all but the semiconductor's middle in r²SCAN (PAW, 480 eV). A barrier joins r²SCAN's Fermi level to the bulk's HSE06 band edges through the electrostatic potential in that middle, with spin–orbit coupling in the valence edge. It is the named face's, and the interface energy is the mean of that face's and the opposite one's. The interface energy is against the bulk semiconductor and the strained contact, whose strain energy is the learned potential's, at the chemical potentials given, which are in the middle of any range that is left free, and against the pure element for any added atoms. That with no reservoir has each cell at the potentials that favour it least, of those that the two crystals allow. A relaxation has settled once its forces are under 0.12 eV/Å and the next step promises under 0.03 eV, or once they are under 0.35 eV/Å and two steps have gained under 0.03 eV.", "check_against_measurements": {"summary": "This method failed its comparison with measurements on such contacts. Against published electron barriers of 13 contacts on GaN and AlN, it was 1.16 eV off (root mean square), though studies of n-type and p-type layers differ by more than that among themselves. Within one study, the difference between two contacts was 1.00 eV off, which is worse than the 0.42 eV of predicting none. AlGaN₂, BN, most compounds and interface energies are unchecked. That comparison came before the search was made to favour stoichiometric faces, and a rerun of most of its cases was still worse than predicting none. The calculated gaps of GaN and AlN are 3.15 and 5.61 eV, against a measured 3.43 (Liu et al., MRS Proceedings) and 6.02 (Physical Review B 82, 075208, 2010). So these values are this method's, and aren't known to be a real contact's.", "properties": {}}, "notes": ["with one cell, the barrier is that of the arrangement found, and another search could give a different one", "on this polar face the barrier is rough, as the potential's slope in the semiconductor's middle is followed in a straight line to the face", "every interface is clean and at 0 K; the search lets the outer 3 to 4 Å of each crystal mix, which for a reactive metal can take up most or all of the contact, as that may be only 11 Å thick", "the search is short and can miss the lowest arrangement, and the barriers have no image lowering or band bending", "the k-mesh is shifted to leave out the zone's centre, so states at a band's very edge aren't sampled; a negative barrier means that the Fermi level lies in the band, and its size is rough", "VASP supplied the band edges' small steps from the k-mesh to the true extrema, and the spin–orbit shift", "in choosing the cells, any more or less N than a stoichiometric face has was priced at whichever end of the semiconductor's range of chemical potentials favours it least", "the search could add or remove outer atoms, so the element that meets the contact needn't be the one that usually ends this face"], "electron_barrier_eV": 0.36, "hole_barrier_eV": 2.79, "hse06_band_gap_eV": 3.15, "interface_energy_J_per_m2": 1.04, "interface_energy_with_no_reservoir_J_per_m2": 2.18, "values_are": "means over the cells", "cells_without_a_result": 0, "barrier_standard_error_eV": 0.27, "barrier_standard_error_is": "from the 0.27 eV by which such a contact's cells usually scatter", "chemical_potentials_against_the_elements_eV": {"Ga": -0.65, "N": -0.65, "La": -2.26, "Se": -2.26}, "cells": [{"contact_face": "(111)", "contact_strains_percent": [-2.3, -2.3], "area_angstrom2": 61.6, "formula": "Ga56La19N59Se16", "electron_barrier_eV": 0.36, "hole_barrier_eV": 2.79, "interface_energy_J_per_m2": 1.04, "rough_electron_barrier_at_the_opposite_face_eV": 0.35, "depth_of_the_deepest_atom_whose_bonding_differs_from_the_bulks_angstrom": 5.2, "k_mesh": [4, 4, 1], "largest_force_eV_per_angstrom": 0.115, "relaxation_settled": true, "thickest_mixed_layer_angstrom": 0.0, "contact_atoms": 35, "contact_atoms_over_3.6_angstrom_from_the_semiconductors": 26, "structure_from_the_learned_potential": {"lattice_angstrom": [[-1.594, 8.284, 0.0], [-6.377, -5.523, 0.0], [2.686, -0.53, 38.551]], "species": ["Se", "Se", "Se", "Se", "La", "La", "La", "N", "N", "N", "N", "N", "N", "N", "Ga", "Ga", "Ga", "Ga", "Ga", "Ga", "Ga", "N", "N", "N", "N", "N", "N", "N", "Ga", "Ga", "Ga", "Ga", "Ga", "Ga", "Ga", "N", "N", "N", "N", "N", "N", "N", "Ga", "Ga", "Ga", "Ga", "Ga", "Ga", "Ga", "N", "N", "N", "N", "N", "N", "N", "Ga", "Ga", "Ga", "Ga", "Ga", "Ga", "Ga", "N", "N", "N", "N", "N", "N", "N", "Ga", "Ga", "Ga", "Ga", "Ga", "Ga", "Ga", "N", "N", "N", "N", "N", "N", "N", "Ga", "Ga", "Ga", "Ga", "Ga", "Ga", "Ga", "N", "N", "N", "N", "N", "N", "N", "Ga", "Ga", "Ga", "Ga", "Ga", "Ga", "Ga", "Ga", "N", "N", "N", "Ga", "Ga", "Ga", "N", "N", "N", "N", "Ga", "Ga", "Ga", "N", "N", "N", "La", "La", "La", "La", "Se", "Se", "Se", "Se", "La", "La", "La", "La", "Se", "Se", "Se", "Se", "La", "La", "La", "La", "Se", "Se", "Se", "Se", "La", "La", "La", "La"], "cartesian_positions_angstrom": [[-5.475, -4.08, -14.706], [-2.391, -1.06, -14.674], [-6.262, 0.168, -14.642], [-2.922, 3.011, -14.625], [-4.212, 1.224, -12.535], [-1.982, 6.703, -12.489], [-6.392, -2.251, -12.489], [-6.38, -0.007, -10.968], [-4.846, -2.768, -10.769], [-4.726, 2.715, -10.764], [-3.167, 5.59, -10.766], [-1.544, 2.75, -10.734], [-1.62, 8.233, -10.724], [-3.2, 0.063, -10.717], [-4.782, 4.608, -10.221], [-6.345, 1.849, -10.068], [-4.772, -0.929, -10.063], [-1.619, 4.609, -10.052], [-6.361, -3.775, -9.965], [-1.675, -0.882, -9.949], [-3.111, 1.9, -9.929], [-4.78, 4.604, -8.199], [-6.371, 1.832, -8.134], [-4.788, -0.913, -8.132], [-1.584, 4.607, -8.127], [-6.37, -3.702, -8.062], [-1.611, -0.913, -8.052], [-3.17, 1.857, -8.039], [-4.755, -2.766, -7.48], [-4.791, 2.791, -7.473], [-3.206, 5.504, -7.474], [-6.373, 0.002, -7.46], [-7.962, 2.74, -7.431], [-1.569, 2.776, -7.423], [-3.208, 0.007, -7.423], [-4.774, -2.76, -5.53], [-6.375, 0.001, -5.52], [-3.194, 0.002, -5.495], [-4.787, 2.768, -5.526], [0.004, -0.006, -5.5], [-1.586, 2.767, -5.495], [-3.19, 5.516, -5.526], [-6.366, -3.681, -4.865], [-1.594, 4.609, -4.862], [-4.786, -0.925, -4.863], [-6.37, 1.841, -4.862], [-1.596, -0.926, -4.865], [-3.191, 1.849, -4.865], [-4.782, 4.604, -4.865], [-6.377, -3.682, -2.917], [-1.594, 4.602, -2.917], [-4.783, -0.92, -2.917], [-6.377, 1.841, -2.917], [-1.594, -0.92, -2.917], [-3.188, 1.841, -2.917], [-4.783, 4.602, -2.917], [-4.783, -2.761, -2.277], [-6.377, 0.0, -2.277], [-3.188, 0.0, -2.277], [-4.783, 2.761, -2.277], [0.0, 0.0, -2.277], [-1.594, 2.761, -2.277], [-3.188, 5.522, -2.277], [-4.783, -2.761, -0.32], [-6.377, 0.0, -0.32], [-3.188, 0.0, -0.32], [-4.783, 2.761, -0.32], [0.0, 0.0, -0.32], [-1.594, 2.761, -0.32], [-3.188, 5.522, -0.32], [-6.377, -3.682, 0.32], [-1.594, 4.602, 0.32], [-4.783, -0.92, 0.32], [-6.377, 1.841, 0.32], [-1.594, -0.92, 0.32], [-3.188, 1.841, 0.32], [-4.783, 4.602, 0.32], [-6.377, -3.682, 2.277], [-1.594, 4.602, 2.277], [-4.783, -0.92, 2.277], [-6.377, 1.841, 2.277], [-1.594, -0.92, 2.277], [-3.188, 1.841, 2.277], [-4.783, 4.602, 2.277], [-4.783, -2.761, 2.917], [-6.377, 0.0, 2.917], [-3.188, 0.0, 2.917], [-4.783, 2.761, 2.917], [0.0, 0.0, 2.917], [-1.594, 2.761, 2.917], [-3.188, 5.522, 2.917], [-4.74, -2.739, 4.829], [-6.435, 0.021, 4.957], [-3.206, -0.026, 4.917], [-4.779, 2.77, 4.866], [-0.029, 0.011, 4.82], [-1.578, 2.772, 4.918], [-3.158, 5.487, 4.938], [-6.346, -3.692, 5.519], [-1.599, 4.568, 5.68], [-4.852, -0.926, 5.482], [-6.417, 1.909, 5.569], [-1.564, -0.944, 5.464], [-3.174, 1.845, 5.455], [-4.774, 4.61, 5.515], [-3.258, -0.156, 7.738], [-3.318, 1.722, 7.426], [-1.534, -0.958, 7.477], [-4.904, -1.091, 7.533], [-5.083, 2.566, 7.729], [-5.245, -3.119, 7.618], [-7.742, 2.627, 7.925], [-4.924, 4.52, 7.548], [-6.347, 1.706, 9.009], [-6.434, -3.957, 9.04], [-1.693, 4.441, 7.879], [-3.374, 5.522, 8.322], [-6.377, -0.286, 8.605], [-1.891, 2.499, 8.554], [-3.655, 6.071, 10.164], [-2.742, 2.114, 10.295], [-5.976, -0.812, 10.43], [-4.452, -2.492, 10.762], [-5.053, 1.401, 10.999], [-1.294, 0.227, 10.79], [-2.036, 4.364, 11.07], [-6.745, -3.118, 13.011], [-7.566, 1.146, 13.013], [-4.442, 3.84, 13.015], [-3.539, -0.376, 13.013], [-2.782, 1.976, 14.847], [-5.973, -0.784, 14.838], [-3.57, 6.113, 14.858], [-6.772, 3.372, 14.863], [-1.974, 4.27, 16.61], [-5.166, 1.509, 16.614], [-1.195, 0.135, 16.622], [-4.375, -2.608, 16.623], [-3.576, -0.322, 18.439], [-6.773, -3.085, 18.424], [-4.366, 3.819, 18.419], [-7.559, 1.042, 18.42], [-2.786, 2.017, 20.27], [-5.992, -0.808, 20.27], [-3.54, 6.098, 20.271], [-6.761, 3.349, 20.223], [-4.354, -2.663, 21.991], [-1.174, 0.168, 21.983], [-5.201, 1.508, 22.001], [-1.97, 4.275, 22.164]]}, "structure_relaxed_in_r2scan": {"lattice_angstrom": [[-1.594, 8.284, 0.0], [-6.377, -5.523, 0.0], [2.607, -0.228, 38.421]], "species": ["Se", "Se", "Se", "Se", "La", "La", "La", "N", "N", "N", "N", "N", "N", "N", "Ga", "Ga", "Ga", "Ga", "Ga", "Ga", "Ga", "N", "N", "N", "N", "N", "N", "N", "Ga", "Ga", "Ga", "Ga", "Ga", "Ga", "Ga", "N", "N", "N", "N", "N", "N", "N", "Ga", "Ga", "Ga", "Ga", "Ga", "Ga", "Ga", "N", "N", "N", "N", "N", "N", "N", "Ga", "Ga", "Ga", "Ga", "Ga", "Ga", "Ga", "N", "N", "N", "N", "N", "N", "N", "Ga", "Ga", "Ga", "Ga", "Ga", "Ga", "Ga", "N", "N", "N", "N", "N", "N", "N", "Ga", "Ga", "Ga", "Ga", "Ga", "Ga", "Ga", "N", "N", "N", "N", "N", "N", "N", "Ga", "Ga", "Ga", "Ga", "Ga", "Ga", "Ga", "Ga", "N", "N", "N", "Ga", "Ga", "Ga", "N", "N", "N", "N", "Ga", "Ga", "Ga", "N", "N", "N", "La", "La", "La", "La", "Se", "Se", "Se", "Se", "La", "La", "La", "La", "Se", "Se", "Se", "Se", "La", "La", "La", "La", "Se", "Se", "Se", "Se", "La", "La", "La", "La"], "cartesian_positions_angstrom": [[-5.514, -4.174, -14.601], [-2.459, -1.072, -14.578], [-6.289, 0.13, -14.588], [-2.891, 2.993, -14.53], [-4.21, 1.187, -12.576], [-1.978, 6.73, -12.53], [-6.431, -2.265, -12.544], [-6.384, -0.006, -10.895], [-4.85, -2.762, -10.754], [-4.738, 2.708, -10.749], [-3.162, 5.584, -10.748], [-1.548, 2.752, -10.703], [-1.624, 8.237, -10.699], [-3.207, 0.057, -10.69], [-4.787, 4.605, -10.267], [-6.352, 1.843, -10.07], [-4.783, -0.93, -10.068], [-1.615, 4.609, -10.055], [-6.362, -3.766, -9.98], [-1.677, -0.89, -9.964], [-3.124, 1.898, -9.948], [-4.784, 4.602, -8.191], [-6.375, 1.831, -8.112], [-4.792, -0.915, -8.111], [-1.588, 4.606, -8.104], [-6.373, -3.699, -8.055], [-1.612, -0.916, -8.046], [-3.176, 1.855, -8.036], [-4.757, -2.769, -7.489], [-4.792, 2.792, -7.482], [-3.212, 5.502, -7.483], [-6.376, 0.001, -7.459], [-7.967, 2.742, -7.44], [-1.575, 2.773, -7.433], [-3.209, 0.006, -7.434], [-4.777, -2.761, -5.522], [-6.377, 0.0, -5.508], [-3.196, 0.002, -5.491], [-4.787, 2.767, -5.518], [0.002, -0.007, -5.495], [-1.588, 2.766, -5.491], [-3.192, 5.516, -5.519], [-6.369, -3.682, -4.871], [-1.597, 4.608, -4.868], [-4.787, -0.926, -4.868], [-6.372, 1.84, -4.868], [-1.598, -0.927, -4.871], [-3.193, 1.848, -4.871], [-4.784, 4.603, -4.871], [-6.377, -3.682, -2.917], [-1.594, 4.602, -2.917], [-4.783, -0.92, -2.917], [-6.377, 1.841, -2.917], [-1.594, -0.92, -2.917], [-3.188, 1.841, -2.917], [-4.783, 4.602, -2.917], [-4.783, -2.761, -2.277], [-6.377, 0.0, -2.277], [-3.188, 0.0, -2.277], [-4.783, 2.761, -2.277], [0.0, 0.0, -2.277], [-1.594, 2.761, -2.277], [-3.188, 5.522, -2.277], [-4.783, -2.761, -0.32], [-6.377, 0.0, -0.32], [-3.188, 0.0, -0.32], [-4.783, 2.761, -0.32], [0.0, 0.0, -0.32], [-1.594, 2.761, -0.32], [-3.188, 5.522, -0.32], [-6.377, -3.682, 0.32], [-1.594, 4.602, 0.32], [-4.783, -0.92, 0.32], [-6.377, 1.841, 0.32], [-1.594, -0.92, 0.32], [-3.188, 1.841, 0.32], [-4.783, 4.602, 0.32], [-6.377, -3.682, 2.277], [-1.594, 4.602, 2.277], [-4.783, -0.92, 2.277], [-6.377, 1.841, 2.277], [-1.594, -0.92, 2.277], [-3.188, 1.841, 2.277], [-4.783, 4.602, 2.277], [-4.783, -2.761, 2.917], [-6.377, 0.0, 2.917], [-3.188, 0.0, 2.917], [-4.783, 2.761, 2.917], [0.0, 0.0, 2.917], [-1.594, 2.761, 2.917], [-3.188, 5.522, 2.917], [-4.755, -2.741, 4.828], [-6.407, 0.005, 4.923], [-3.206, -0.014, 4.845], [-4.788, 2.77, 4.882], [0.014, -0.029, 4.864], [-1.567, 2.773, 4.88], [-3.18, 5.517, 4.899], [-6.348, -3.699, 5.488], [-1.619, 4.592, 5.63], [-4.799, -0.91, 5.511], [-6.355, 1.836, 5.562], [-1.616, -0.911, 5.497], [-3.166, 1.826, 5.453], [-4.779, 4.619, 5.513], [-3.337, 0.021, 8.268], [-3.218, 1.78, 7.326], [-1.615, -0.777, 7.433], [-4.938, -1.041, 7.472], [-4.638, 2.859, 8.082], [-5.228, -2.97, 7.607], [-8.0, 3.009, 7.811], [-4.92, 4.693, 7.505], [-6.374, 1.894, 7.653], [-6.569, -3.698, 9.07], [-1.744, 4.604, 7.648], [-3.354, 5.721, 8.244], [-6.456, -0.062, 8.282], [-1.947, 2.751, 8.43], [-3.54, 6.258, 10.106], [-3.48, 2.935, 9.769], [-6.227, -0.335, 10.175], [-4.605, -2.026, 10.543], [-5.132, 1.626, 10.98], [-1.439, 0.151, 10.791], [-2.188, 4.588, 11.028], [-6.844, -2.91, 12.84], [-7.677, 1.37, 12.925], [-4.579, 4.07, 12.944], [-3.683, -0.146, 12.88], [-2.888, 2.222, 14.737], [-6.105, -0.561, 14.737], [-3.687, 6.346, 14.767], [-6.896, 3.614, 14.784], [-2.097, 4.499, 16.541], [-5.273, 1.738, 16.526], [-1.316, 0.37, 16.545], [-4.489, -2.368, 16.551], [-3.69, -0.08, 18.4], [-6.895, -2.849, 18.362], [-4.478, 4.052, 18.35], [-7.665, 1.28, 18.341], [-2.905, 2.271, 20.191], [-6.119, -0.566, 20.188], [-3.632, 6.342, 20.185], [-6.871, 3.595, 20.125], [-4.451, -2.416, 21.881], [-1.286, 0.44, 21.887], [-5.313, 1.747, 21.902], [-2.083, 4.508, 22.086]]}}], "notes_on_the_results": {"notes": ["the search could add or remove atoms at the chemical potentials given, as if from a reservoir, and the interface energy includes what that gained; had the two crystals been their only source, with pure elements left over, the same cells would give 2.18 J/m², or less if those elements reacted in turn"]}, "run_times": ["structure search with the learned potential PET-MAD (150 atoms): 434 s on 16 vCPUs (Intel Xeon).", "r²SCAN relaxation in our DFT code (150 atoms): 303 s on 16 vCPUs (AMD EPYC).", "r²SCAN single point in our DFT code (150 atoms): 541 s on 16 vCPUs (AMD EPYC)."]}